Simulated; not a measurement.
{"formula": "AgTeS2O8", "space_group": "C2/m", "property": "refractive index and optical absorption", "method": {"name": "r²SCAN+rVV10 by independent particles, moved to HSE06's gap, without excitons, local fields, phonons or spin–orbit coupling", "program": "dft", "known_error": "We have no test on magnets, and in our tests on 54 other crystals with direct gaps over 1.2 eV, it missed the refractive index measured below the gap by 3% on average."}, "notes": ["In a magnet one shift for all transitions is crude, and those within an ion's own shell, which colour many such crystals, are missing. If p, d or f levels of Te form a band edge, spin–orbit coupling mixes them, which can brighten a weak or forbidden transition, though not one that parity forbids.", "Spin–orbit coupling, which is left out, narrows the band gap by an estimated 0.11 eV, and may move the onsets by as much.", "The onsets share the error of HSE06's gap. We have no test on such magnets, and in our tests on 44 magnetic insulators of 3d metals HSE06 missed the measured gap by 0.7 eV on average.", "The remaining notes are on the crystal's structure and ground state.", "With spin–orbit coupling a gap in r²SCAN+rVV10 is usually too narrow, so it needn't be nearer the real one than the gap without.", "r²SCAN+rVV10 can choose the wrong magnetic order, or give one to a crystal that really has none."], "caution": "The crystal's structure or ground state is in some doubt; see the notes after the results.", "values": {"refractive_index_at_long_wavelengths": 1.93, "electronic_permittivity": 3.72, "refractive_index_at_589_nm": 2.06, "refractive_index_at_589_nm_by_polarisation": {"nearly perpendicular to the bc plane": 1.9, "at 8° from b": 2.1, "at 7° from c": 2.16}, "birefringence_at_long_wavelengths": 0.244, "birefringence_at_589_nm": 0.266, "abbe_number": null, "onset_of_direct_absorption_at_1_per_μm_eV": 2.34, "onset_above_band_gap_eV": 0.22, "onset_of_direct_absorption_at_10_per_μm_eV": 2.62, "direct_absorption_at_589_nm_per_μm": 0, "efficiency_of_an_ideal_solar_cell_0.5_μm_thick_by_direct_absorption_percent": 12.7}, "structure": {"cell": {"a": 8.464, "b": 5.215, "c": 7.632, "beta": 100.72}, "sites": [["Ag", "2a", 0, 0, 0], ["Te", "2c", 0, 0, 0.5], ["S", "4i", 0.3903, 0, 0.2511], ["O", "4i", 0.2988, 0, 0.0719], ["O", "4i", 0.3021, 0, 0.3973], ["O", "8j", -0.0022, 0.2659, 0.7261]], "relaxed_in": "r²SCAN+rVV10", "starting_structure": "a calculated one from the Alexandria database"}, "ground_state": {"method": "r²SCAN+rVV10", "program": "dft", "energy_above_hull_meV_per_atom": 104, "magnetic_order": "antiferromagnetic"}, "notes_on_the_results": {"notes": ["Every transition is moved up by 1.06 eV, which makes the least direct gap 2.33 eV, as in HSE06. The band gap in HSE06 is 2.12 eV, and without phonons nothing is absorbed between the two.", "The transition across r²SCAN+rVV10's least direct gap is weak: its Kane energy 2|p|²/m is 0.03 eV, as a mean over polarisations. The first transition at that point whose mean Kane energy is 1 eV or more lies 2.28 eV higher.", "The polarisations' onsets lie close together: their spread, from where one reaches 1 per μm to where all do, is 0.05 eV.", "Up to 9 eV, the mean ε₂, smoothed by 0.1 eV, has 7 peaks, of which the lowest in energy and the most prominent are 1.2 at 2.6 eV, 2.0 at 4.6 eV, 2.0 at 5.2 eV and 2.7 at 7.5 eV.", "The mean index rises by 0.0572 from 656 to 486 nm, for an Abbe number of 18.5, which doesn't count, since the crystal absorbs at or near those wavelengths.", "Sunlight (AM1.5G) offers 12.2 mA/cm² above the band gap of 2.12 eV, of which a film 500 nm thick on a mirror, with no reflection at its front, absorbs 7.7 by direct transitions. With only the radiative loss of a perfect absorber with that gap, a film's efficiency would be 12.7%.", "The remaining notes are on the crystal's structure and ground state.", "The crystal's relaxation moved far from the starting structure.", "The crystal's strongest bonds, judged by their lengths, formed layers before its relaxation, and now form a three-dimensional network.", "Where a spin is spread over several atoms, as here, the gap in r²SCAN+rVV10 was typically about half of HSE06's in our tests."]}, "run_times": {"this_property": ["HSE06 single point with band energies (24 atoms, 30 k-points, bands at 7 k-points, spin-polarised): 53 s on 16 vCPUs (AMD EPYC).", "r²SCAN+rVV10 single point with independent-particle optics (24 atoms, 120 k-points, 167 bands, k·p interpolation between the k-points, spin-polarised): 89 s on 16 vCPUs (AMD EPYC).", "r²SCAN+rVV10 single point with independent-particle optics (24 atoms, 120 k-points, 1 k-point for the optics, 31 empty bands, spin-polarised): 81 s on 16 vCPUs (AMD EPYC).", "Together these used 59 vCPU-minutes."]}}